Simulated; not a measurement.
{"formula": "RbLiMgSe2", "space_group": "C2/m", "property": "relaxed structure and formation energy", "method": {"name": "r²SCAN+rVV10", "program": "dft"}, "notes": ["A learned potential took the relaxation's first steps, and DFT finished it. No distortion of lower symmetry was looked for, except any that an order of spins or orbitals brings, so the crystal may be unstable against one.", "The hull is built from a list of measured and predicted phases of these elements, in the same method. Most of those were relaxed by a learned potential and then loosely by DFT, which in a few left the potential's cell as it was.", "A label such as Se1 counts that element's sites, in the structure's order.", "The formation energy is relative to bcc Rb, bcc Li, hcp Mg and trigonal Se.", "The gap in r²SCAN+rVV10 is typically 20 to 30% too narrow, by our tests."], "structure": {"cell": {"a": 13.781, "b": 4.266, "c": 10.529, "beta": 121.96}, "sites": [["Rb", "4i", 0.1651, 0, 0.1328], ["Li", "4i", 0.3465, 0, 0.564], ["Mg", "4i", 0.0347, 0, 0.6773], ["Se", "4i", 0.1651, 0, 0.5728], ["Se", "4i", 0.4574, 0, 0.1798]], "relaxed_in": "r²SCAN+rVV10", "before_relaxation": {"source": "a calculated one from the Alexandria database", "space_group": "C2/m", "cell": {"a": 14.019, "b": 4.306, "c": 10.715, "beta": 121.76}, "sites": [["Rb", "4i", 0.1681, 0, 0.133], ["Li", "4i", 0.347, 0, 0.566], ["Mg", "4i", 0.0337, 0, 0.6754], ["Se", "4i", 0.1645, 0, 0.572], ["Se", "4i", 0.4588, 0, 0.1826]]}}, "values": {"formation_energy_eV_per_atom": -1.483, "energy_above_hull_meV_per_atom": 13, "cohesive_energy_eV_per_atom": 3.42, "band_gap_eV": 3.16, "gap_is_direct": true, "least_direct_gap_eV": 3.16, "density_g_per_cm3": 3.47, "volume_Å3_per_atom": 26.26, "magnetic_order": "none", "dimensions_of_bonding": 3, "is_polar": false, "nearest_neighbours_Å": {"Li–Se": 2.53, "Mg–Se": 2.56, "Rb–Se": 3.46}, "neighbours": {"Rb": "7 Se at 3.46 to 3.81 Å", "Li": "4 Se (2 at 2.53, 1 at 2.55 and 1 at 2.62 Å) [LiSe₄ tetrahedron, angles 105 to 117°]", "Mg": "4 Se (1 at 2.56, 2 at 2.58 and 1 at 2.62 Å) [MgSe₄ tetrahedron, angles 100 to 115°]", "Se1": "3 Li (2 at 2.53 and 1 at 2.55 Å), 2 Mg at 2.56 and 2.62 Å and 2 Rb at 3.46 Å", "Se2": "2 Mg at 2.58 Å, 1 Li at 2.62 Å and 5 Rb (2 at 3.51, 1 at 3.79 and 2 at 3.81 Å)"}, "shortest_distances_of_other_pairs_Å": {"Li–Mg": 3.07, "Li–Li": 3.11, "Mg–Mg": 3.33, "Rb–Li": 3.85, "Rb–Rb": 3.88}, "lowest_mixture_of_other_formulas": [{"formula": "Rb2Mg3Se4", "space_group": "Ibam", "share_of_atoms": 0.45, "formation_energy_eV_per_atom": -1.493, "structure_is_by_analogy": true}, {"formula": "Li2Se", "space_group": "Fm-3m", "share_of_atoms": 0.3, "formation_energy_eV_per_atom": -1.42, "structure_is_from": "the Materials Project"}, {"formula": "Rb2MgSe2", "space_group": "Ibam", "share_of_atoms": 0.25, "formation_energy_eV_per_atom": -1.463, "structure_is_from": "Alexandria"}], "energy_above_that_mixture_meV_per_atom": -20}, "notes_on_the_results": {"notes": ["Through its 4 Se, Li shares edges with 2 Li and 2 Mg, and corners with 2 Li (Li–Se–Li 115°) and 4 Mg. Through its 4 Se, Mg shares edges with 2 Li and 1 Mg, and corners with 4 Li and 2 Mg (Mg–Se–Mg 112°). That count leaves out Rb.", "The crystal lies 13 meV per atom above another structure of this formula, one from OQMD in space group I-4m2. That structure has a formation energy of −1.496 eV per atom and 25.6 Å³ per atom, and is listed with 5 atoms in its primitive cell. On its own mesh of k-points, that structure's gap is 3.2 eV in r²SCAN+rVV10.", "No moments survive from a start with parallel spins.", "The band gap is direct, at Γ. The valence bands are as high at a point near k = (0.58, 0, −0.2), to within 0.01 eV. Here k is in the reciprocal axes of the conventional cell."], "on_the_method": {"known_error": "On compounds with a large volume per atom in our tests, it missed measured formation enthalpies by 0.06 eV per atom and volumes by 1.7% on average. Its competing phases and elements may have used any of our builds. Put on one zero, their energies agreed within 0.13 meV per atom in nine of ten, but about one magnetic run in fifty ended in another state."}}, "run_times": {"relaxation_and_ground_state": ["The learned potential PET-MAD, first guess at the structure, which DFT may not use (10 atoms): 8 s on 4 vCPUs (Intel Xeon).", "r²SCAN+rVV10 single point, 2 runs (10 atoms): 20 s (36 k-points, spin-polarised) and 20 s (144 k-points) on 4 vCPUs (Intel Xeon).", "r²SCAN+rVV10 relaxation (10 atoms, 36 k-points, 5 steps): 7 s on 16 vCPUs (Intel Xeon).", "r²SCAN+rVV10 single point with band energies (10 atoms, 36 k-points, bands at 87 k-points): 12 s on 16 vCPUs (Intel Xeon).", "r²SCAN+rVV10 single point with band energies, 2 runs (10 atoms, 36 k-points): 13 s (bands at 11 k-points) and 15 s (bands at 16 k-points) on 4 vCPUs (Intel Xeon).", "Together these used 10 vCPU-minutes."]}}